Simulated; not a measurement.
{"series": "AlN with 8 Zn on cation sites and 8 Hf on cation sites, in a cell of 48 formula units, as a film", "what_changes": "the strain", "about": "These values are gathered from the members' own records, and the series may have further members that aren't given here. A pair of members is compared in the methods that have both. The methods disagree on it if two put it in opposite orders, each by more than any stated margin, and it's otherwise too close to tell if one is within that margin. Signs are counted likewise. A percentage is null where the mean size is within the margin. Agreement between methods doesn't show that they're right.", "quantities": [{"quantity": "the wurtzite phase's gap, in eV", "methods_and_checks": ["DFT, from structures that the learned potential PET-MAD proposed. Each semilocal functional has its own relaxations, and any other method is a single point on those of r²SCAN+rVV10. A film is a bulk cell, strained from its own composition's stress-free wurtzite phase. The gap counts a defect's level. The nearest checks against measurements follow. The HSE06 gap, against AlScN, AlBN, AlYN and ZnMgO films: 12% off on 13 values (mark 10%); the changes are 39% off; 7 of 8 go the right way. This missed our marks."], "members": [{"member": "-3%", "r²SCAN+rVV10": 2.13, "r²SCAN": 2.16, "PBEsol": 1.76, "LDA": 1.73, "HSE06": 2.91}, {"member": "-2%", "r²SCAN+rVV10": 2.22, "r²SCAN": 2.25, "PBEsol": 1.85, "LDA": 1.82, "HSE06": 3.01}, {"member": "-1%", "r²SCAN+rVV10": 2.31, "r²SCAN": 2.34, "PBEsol": 1.94, "LDA": 1.9, "HSE06": 3.1}, {"member": "0%", "r²SCAN+rVV10": 2.39, "r²SCAN": 2.43, "PBEsol": 2.02, "LDA": 1.98, "HSE06": 3.2}, {"member": "1%", "r²SCAN+rVV10": 2.46, "r²SCAN": 2.49, "PBEsol": 2.07, "LDA": 2.02, "HSE06": 3.28}, {"member": "2%", "r²SCAN+rVV10": 2.44, "r²SCAN": 2.48, "PBEsol": 2.05, "LDA": 1.98, "HSE06": 3.28}, {"member": "3%", "r²SCAN+rVV10": 2.36, "r²SCAN": 2.41, "PBEsol": 1.97, "LDA": 1.89, "HSE06": 3.2}], "agreement": {"margin": 0.03, "all methods": {"on_each_member's_sign": {"agree": 7, "disagree": 0}, "on_each_pair's_order": {"agree": 17, "disagree": 0, "too_close_to_tell": 4}}, "r²SCAN against r²SCAN+rVV10": {"on_each_member's_sign": {"agree": 7, "disagree": 0}, "on_each_pair's_order": {"agree": 19, "disagree": 0, "too_close_to_tell": 2}, "mean_difference": 0.0357, "mean_absolute_difference_as_percent_of_the_mean_size": 1.5, "mean_absolute_difference_in_changes_between_members_as_percent_of_their_mean_size": 6.0}, "PBEsol against r²SCAN+rVV10": {"on_each_member's_sign": {"agree": 7, "disagree": 0}, "on_each_pair's_order": {"agree": 17, "disagree": 0, "too_close_to_tell": 4}, "mean_difference": -0.379, "mean_absolute_difference_as_percent_of_the_mean_size": 16.2, "mean_absolute_difference_in_changes_between_members_as_percent_of_their_mean_size": 7.9}, "LDA against r²SCAN+rVV10": {"on_each_member's_sign": {"agree": 7, "disagree": 0}, "on_each_pair's_order": {"agree": 17, "disagree": 0, "too_close_to_tell": 4}, "mean_difference": -0.427, "mean_absolute_difference_as_percent_of_the_mean_size": 18.3, "mean_absolute_difference_in_changes_between_members_as_percent_of_their_mean_size": 23.8}, "HSE06 against r²SCAN+rVV10": {"on_each_member's_sign": {"agree": 7, "disagree": 0}, "on_each_pair's_order": {"agree": 19, "disagree": 0, "too_close_to_tell": 2}, "mean_difference": 0.81, "mean_absolute_difference_as_percent_of_the_mean_size": 34.8, "mean_absolute_difference_in_changes_between_members_as_percent_of_their_mean_size": 20.5}}}, {"quantity": "the barrier to uniform reversal by the layered hexagonal structure, in meV per formula unit", "methods_and_checks": ["DFT, from structures that the learned potential PET-MAD proposed. Each semilocal functional has its own relaxations, and any other method is a single point on those of r²SCAN+rVV10. A film is a bulk cell, strained from its own composition's stress-free wurtzite phase. A barrier is its top over the starting state, so it leaves out the larger climb from any lower structure on the way. Barriers have no measured values. The nearest checks against measurements follow, for r²SCAN+rVV10. The steepest slope of a uniform reversal's energy against its polarisation, in stress-free cells, against alloy films' coercive fields: 4.0 times as large on 9 values (mark 50%). This missed our marks. In clamped AlScN it's 6 times. Films switch by nuclei and moving walls. That slope's relative changes, against those of coercive fields: the changes are 39% off; 12 of 14 go the right way. This met our marks."], "members": [{"member": "-3%", "r²SCAN+rVV10": 522.0, "r²SCAN": 517.3, "PBEsol": 488.7, "LDA": 503.8, "HSE06": 520.2}, {"member": "-2%", "r²SCAN+rVV10": 455.4, "r²SCAN": 456.2, "PBEsol": 420.7, "LDA": 432.9, "HSE06": 457.9}, {"member": "-1%", "r²SCAN+rVV10": 383.6, "r²SCAN": 387.0, "PBEsol": 349.6, "LDA": 358.5, "HSE06": 387.5}, {"member": "0%", "r²SCAN+rVV10": 316.9, "r²SCAN": 322.2, "PBEsol": 284.2, "LDA": 290.0, "HSE06": 322.0}, {"member": "1%", "r²SCAN+rVV10": 255.6, "r²SCAN": 262.4, "PBEsol": 224.6, "LDA": 227.7, "HSE06": 261.7}, {"member": "2%", "r²SCAN+rVV10": 199.3, "r²SCAN": 207.1, "PBEsol": 170.4, "LDA": 171.4, "HSE06": 206.2}, {"member": "3%", "r²SCAN+rVV10": 147.6, "r²SCAN": 156.1, "PBEsol": 121.2, "LDA": 120.3, "HSE06": 155.2}], "agreement": {"margin": 2.0, "all methods": {"on_each_member's_sign": {"agree": 7, "disagree": 0}, "on_each_pair's_order": {"agree": 21, "disagree": 0}}, "r²SCAN against r²SCAN+rVV10": {"on_each_member's_sign": {"agree": 7, "disagree": 0}, "on_each_pair's_order": {"agree": 21, "disagree": 0}, "mean_difference": 3.99, "mean_absolute_difference_as_percent_of_the_mean_size": 1.6, "mean_absolute_difference_in_changes_between_members_as_percent_of_their_mean_size": 3.2}, "PBEsol against r²SCAN+rVV10": {"on_each_member's_sign": {"agree": 7, "disagree": 0}, "on_each_pair's_order": {"agree": 21, "disagree": 0}, "mean_difference": -31.6, "mean_absolute_difference_as_percent_of_the_mean_size": 9.7, "mean_absolute_difference_in_changes_between_members_as_percent_of_their_mean_size": 2.1}, "LDA against r²SCAN+rVV10": {"on_each_member's_sign": {"agree": 7, "disagree": 0}, "on_each_pair's_order": {"agree": 21, "disagree": 0}, "mean_difference": -25.1, "mean_absolute_difference_as_percent_of_the_mean_size": 7.7, "mean_absolute_difference_in_changes_between_members_as_percent_of_their_mean_size": 2.4}, "HSE06 against r²SCAN+rVV10": {"on_each_member's_sign": {"agree": 7, "disagree": 0}, "on_each_pair's_order": {"agree": 21, "disagree": 0}, "mean_difference": 4.33, "mean_absolute_difference_as_percent_of_the_mean_size": 1.5, "mean_absolute_difference_in_changes_between_members_as_percent_of_their_mean_size": 2.2}}}, {"quantity": "the barrier on the lowest free path found, in meV per formula unit", "methods_and_checks": ["DFT, from structures that the learned potential PET-MAD proposed. Each semilocal functional has its own relaxations, and any other method is a single point on those of r²SCAN+rVV10. A film is a bulk cell, strained from its own composition's stress-free wurtzite phase. A barrier is its top over the starting state, so it leaves out the larger climb from any lower structure on the way. On a free path the rows of atoms needn't reverse in step, so its barrier depends on the cell's size. The main method is r²SCAN+rVV10. The other methods have only the saddle that is highest in the main one. Barriers have no measured values. The nearest checks against measurements follow, for r²SCAN+rVV10. The steepest slope of a uniform reversal's energy against its polarisation, in stress-free cells, against alloy films' coercive fields: 4.0 times as large on 9 values (mark 50%). This missed our marks. In clamped AlScN it's 6 times. Films switch by nuclei and moving walls. That slope's relative changes, against those of coercive fields: the changes are 39% off; 12 of 14 go the right way. This met our marks."], "members": [{"member": "-3%", "r²SCAN+rVV10": 70.0, "r²SCAN": 65.7, "PBEsol": 68.6, "LDA": 71.6, "HSE06": 61.5}, {"member": "-2%", "r²SCAN+rVV10": 73.2, "r²SCAN": 69.6, "PBEsol": 71.2, "LDA": 74.5, "HSE06": 68.2}, {"member": "-1%", "r²SCAN+rVV10": 79.1, "r²SCAN": 75.4, "PBEsol": 77.0, "LDA": 80.1, "HSE06": 73.9}, {"member": "0%", "r²SCAN+rVV10": 74.5, "r²SCAN": 71.4, "PBEsol": 72.2, "LDA": 74.9, "HSE06": 70.1}, {"member": "1%", "r²SCAN+rVV10": 70.5, "r²SCAN": 69.0, "PBEsol": 65.9, "LDA": 67.3, "HSE06": 69.0}, {"member": "2%", "r²SCAN+rVV10": 65.1, "r²SCAN": 63.1, "PBEsol": 62.3, "LDA": 64.3, "HSE06": 62.5}, {"member": "3%", "r²SCAN+rVV10": 58.2, "r²SCAN": 57.0, "PBEsol": 54.6, "LDA": 56.1, "HSE06": 56.3}], "agreement": {"margin": 2.0, "all methods": {"on_each_member's_sign": {"agree": 7, "disagree": 0}, "on_each_pair's_order": {"agree": 16, "disagree": 1, "too_close_to_tell": 4}}, "r²SCAN against r²SCAN+rVV10": {"on_each_member's_sign": {"agree": 7, "disagree": 0}, "on_each_pair's_order": {"agree": 18, "disagree": 0, "too_close_to_tell": 3}, "mean_difference": -2.77, "mean_absolute_difference_as_percent_of_the_mean_size": 4.0, "mean_absolute_difference_in_changes_between_members_as_percent_of_their_mean_size": 18.1}, "PBEsol against r²SCAN+rVV10": {"on_each_member's_sign": {"agree": 7, "disagree": 0}, "on_each_pair's_order": {"agree": 19, "disagree": 0, "too_close_to_tell": 2}, "mean_difference": -2.69, "mean_absolute_difference_as_percent_of_the_mean_size": 3.8, "mean_absolute_difference_in_changes_between_members_as_percent_of_their_mean_size": 15.9}, "LDA against r²SCAN+rVV10": {"on_each_member's_sign": {"agree": 7, "disagree": 0}, "on_each_pair's_order": {"agree": 19, "disagree": 0, "too_close_to_tell": 2}, "mean_difference": -0.257, "mean_absolute_difference_as_percent_of_the_mean_size": 2.1, "mean_absolute_difference_in_changes_between_members_as_percent_of_their_mean_size": 27.2}, "HSE06 against r²SCAN+rVV10": {"on_each_member's_sign": {"agree": 7, "disagree": 0}, "on_each_pair's_order": {"agree": 16, "disagree": 0, "too_close_to_tell": 5}, "mean_difference": -4.16, "mean_absolute_difference_as_percent_of_the_mean_size": 5.9, "mean_absolute_difference_in_changes_between_members_as_percent_of_their_mean_size": 35.4}}}, {"quantity": "the polarisation that reverses by the layered hexagonal structure, in μC/cm²", "methods_and_checks": ["DFT, from structures that the learned potential PET-MAD proposed. Each semilocal functional has its own relaxations, and any other method is a single point on those of r²SCAN+rVV10. A film is a bulk cell, strained from its own composition's stress-free wurtzite phase. The nearest checks against measurements follow, for r²SCAN+rVV10. The polarisation, against the remanent one of AlScN, AlBN, AlYN, AlGdN, GaScN and ZnMgO films: 7% off on 15 values (mark 10%); the changes are 37% off; 6 of 6 go the right way. This met our marks."], "members": [{"member": "-3%", "r²SCAN+rVV10": 137.4, "r²SCAN": 136.9, "PBEsol": 137.0, "LDA": 139.2}, {"member": "-2%", "r²SCAN+rVV10": 131.8, "r²SCAN": 131.5, "PBEsol": 131.3, "LDA": 133.3}, {"member": "-1%", "r²SCAN+rVV10": 126.2, "r²SCAN": 126.1, "PBEsol": 125.5, "LDA": 127.3}, {"member": "0%", "r²SCAN+rVV10": 120.5, "r²SCAN": 120.6, "PBEsol": 119.6, "LDA": 121.2}, {"member": "1%", "r²SCAN+rVV10": 114.8, "r²SCAN": 115.0, "PBEsol": 113.6, "LDA": 114.9}, {"member": "2%", "r²SCAN+rVV10": 108.8, "r²SCAN": 109.3, "PBEsol": 107.3, "LDA": 108.3}, {"member": "3%", "r²SCAN+rVV10": 102.6, "r²SCAN": 103.4, "PBEsol": 100.6, "LDA": 101.3}], "agreement": {"margin": 0.3, "all methods": {"on_each_member's_sign": {"agree": 7, "disagree": 0}, "on_each_pair's_order": {"agree": 21, "disagree": 0}}, "r²SCAN against r²SCAN+rVV10": {"on_each_member's_sign": {"agree": 7, "disagree": 0}, "on_each_pair's_order": {"agree": 21, "disagree": 0}, "mean_difference": 0.1, "mean_absolute_difference_as_percent_of_the_mean_size": 0.3, "mean_absolute_difference_in_changes_between_members_as_percent_of_their_mean_size": 3.6}, "PBEsol against r²SCAN+rVV10": {"on_each_member's_sign": {"agree": 7, "disagree": 0}, "on_each_pair's_order": {"agree": 21, "disagree": 0}, "mean_difference": -1.03, "mean_absolute_difference_as_percent_of_the_mean_size": 0.9, "mean_absolute_difference_in_changes_between_members_as_percent_of_their_mean_size": 4.5}, "LDA against r²SCAN+rVV10": {"on_each_member's_sign": {"agree": 7, "disagree": 0}, "on_each_pair's_order": {"agree": 21, "disagree": 0}, "mean_difference": 0.486, "mean_absolute_difference_as_percent_of_the_mean_size": 0.8, "mean_absolute_difference_in_changes_between_members_as_percent_of_their_mean_size": 8.8}}}]}